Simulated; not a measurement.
{"formula": "Sr3Rh2O7", "space_group": "Ccce", "property": "Bader charges", "method": {"name": "r²SCAN, with Bader's analysis of the density", "program": "our DFT code", "known_error": "In our tests on over 100 crystals, our DFT code's and VASP's mean charges of an element differed by 0.01 e in the median, and by about 0.3 e at most, in perchlorates, where our DFT code's match a calculation with all the electrons."}, "notes": ["Sites are numbered by element in the order of the structure's list, and are given only where an element's atoms differ by 0.05 e or more.", "A Bader charge is not an oxidation state: in a salt it's usually smaller, and in an alloy it also counts how the atoms share the space.", "Our own script averages the atoms' charges, and gives any maximum of the density on a bond between two like atoms of a non-metal or metalloid to those atoms.", "Electrons between the atoms, as in an electride, count as an atom's unless the density has a maximum there.", "The remaining notes are on the crystal's structure and ground state.", "Without a U, r²SCAN can turn an insulating oxide or halide with moments into a metal.", "r²SCAN can give a metal moments that are too large, or that the real one lacks, and can choose the wrong order."], "caution": "The crystal's structure or ground state is in some doubt; see the notes after the results.", "structure": {"origin_choice": 2, "cell": {"a": 5.483, "b": 20.869, "c": 5.483}, "sites": [["Sr", "4a", 0, 0.25, 0.25], ["Sr", "8f", 0, 0.0635, 0.25], ["Rh", "8f", 0, 0.6528, 0.25], ["O", "4b", 0, 0.25, 0.75], ["O", "8f", 0, 0.5562, 0.25], ["O", "16i", 0.1962, 0.1536, 0.0537]], "relaxed_in": "r²SCAN", "starting_structure": "a calculated one from the Materials Project"}, "values": {"mean_charges_e": {"Sr": 1.61, "Rh": 1.6, "O": -1.15}, "charges_of_unlike_sites_e": {"O1": -1.15, "O2": -1.27, "O3": -1.08}, "mean_basin_volumes_Å3": {"Sr": 16.0, "Rh": 10.6, "O": 12.5}}, "ground_state": {"method": "r²SCAN", "program": "our DFT code", "energy_above_hull_meV_per_atom": 10, "magnetic_order": "ferromagnetic", "kind_of_order_is_decided_in_this_method": false}, "notes_on_the_results": {"notes": ["The remaining notes are on the crystal's structure and ground state.", "The magnetic order is undecided, since the lowest states are too close to rank with confidence.", "The ground state leaves out spin–orbit coupling, which is strong on Rh, and can change or remove the moments, and with them the order and any gap."]}, "run_times": {"this_property": ["Our DFT code, r²SCAN single point with Bader charges (24 atoms, 320 k-points, spin-polarised): 88 s on 16 vCPUs (Intel Xeon)."]}}